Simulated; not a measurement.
{"formula": "Ba4SeS3", "space_group": "P2/m", "property": "relaxed structure and formation energy", "method": {"name": "r²SCAN+rVV10", "program": "dft"}, "notes": ["A learned potential took the relaxation's first steps, and DFT finished it. No distortion of lower symmetry was looked for, except any that an order of spins or orbitals brings, so the crystal may be unstable against one.", "The hull is built from a list of measured and predicted phases of these elements, in the same method. Most of those were relaxed by a learned potential and then loosely by DFT, which in a few left the potential's cell as it was.", "A label such as Ba1 counts that element's sites, in the structure's order.", "The formation energy is relative to bcc Ba, trigonal Se and orthorhombic S₈.", "The gap in r²SCAN+rVV10 is typically 20 to 30% too narrow, by our tests."], "values": {"formation_energy_eV_per_atom": -2.364, "energy_above_hull_meV_per_atom": 71, "cohesive_energy_eV_per_atom": 4.97, "band_gap_eV": 2.1, "gap_is_direct": true, "least_direct_gap_eV": 2.1, "density_g_per_cm3": 4.56, "volume_Å3_per_atom": 32.98, "magnetic_order": "none", "dimensions_of_bonding": 3, "is_polar": false, "nearest_neighbours_Å": {"Ba–S": 3.16, "Ba–Se": 3.24}, "neighbours": {"Ba1": "5 S (4 at 3.20 and 1 at 3.24 Å) and 1 Se at 3.24 Å [BaS₅Se trigonal prism]", "Ba2": "4 S (1 at 3.16, 2 at 3.19 and 1 at 3.22 Å) and 2 Se at 3.26 Å [BaS₄Se₂ trigonal prism]", "Se": "6 Ba (2 at 3.24 and 4 at 3.26 Å)", "S1": "6 Ba (4 at 3.19 and 2 at 3.24 Å)", "S2": "6 Ba (4 at 3.20 and 2 at 3.22 Å)", "S3": "6 Ba (2 at 3.16 and 4 at 3.20 Å)"}, "lowest_mixture_of_other_formulas": [{"formula": "BaS", "space_group": "Fm-3m", "share_of_atoms": 0.75, "formation_energy_eV_per_atom": -2.448, "structure_is_from": "the Materials Project"}, {"formula": "BaSe", "space_group": "Fm-3m", "share_of_atoms": 0.25, "formation_energy_eV_per_atom": -2.395, "structure_is_from": "the Materials Project"}], "energy_above_that_mixture_meV_per_atom": 71}, "structure": {"cell": {"a": 7.65, "b": 4.412, "c": 7.815, "beta": 90.03}, "sites": [["Ba", "2m", 0.3375, 0, 0.2501], ["Ba", "2n", 0.1704, 0.5, 0.7427], ["Se", "1a", 0, 0, 0], ["S", "1c", 0, 0, 0.5], ["S", "1e", 0.5, 0.5, 0], ["S", "1h", 0.5, 0.5, 0.5]], "relaxed_in": "r²SCAN+rVV10", "before_relaxation": {"source": "a calculated one from the Open Quantum Materials Database", "space_group": "P2/m", "cell": {"a": 7.739, "b": 4.466, "c": 7.853, "beta": 90.15}, "sites": [["Ba", "2m", 0.3372, 0, 0.2502], ["Ba", "2n", 0.1708, 0.5, 0.7424], ["Se", "1a", 0, 0, 0], ["S", "1c", 0, 0, 0.5], ["S", "1e", 0.5, 0.5, 0], ["S", "1h", 0.5, 0.5, 0.5]]}}, "notes_on_the_results": {"notes": ["Through its 1 Se and 5 S, Ba1 shares edges with 12 Ba, and corners with 6 Ba (Ba–S/Se–Ba 180°). Through its 2 Se and 4 S, Ba2 shares edges with 12 Ba, and corners with 6 Ba (Ba–S/Se–Ba 180°).", "Another structure of this formula, one from Alexandria in space group Cmmm, lies 66 meV per atom below the crystal. That structure has a formation energy of −2.430 eV per atom and 33.5 Å³ per atom, and is listed with 8 atoms in its primitive cell. On its own mesh of k-points, that structure's gap is 2.4 eV in r²SCAN+rVV10.", "No moments survive from a start with parallel spins.", "The band gap is direct, at Γ. The conduction bands are as low at the zone-boundary point k = (0.5, 0.5, 0), to within 0.01 eV. Here k is in the reciprocal axes of the conventional cell."], "on_the_method": {"known_error": "On compounds with a large volume per atom in our tests, it missed measured formation enthalpies by 0.06 eV per atom and volumes by 1.7% on average. Its competing phases and elements may have used any of our builds. Put on one zero, their energies agreed within 0.13 meV per atom in nine of ten, but about one magnetic run in fifty ended in another state."}}, "run_times": {"relaxation_and_ground_state": ["The learned potential PET-MAD, first guess at the structure, which DFT may not use (8 atoms): 20 s on 4 vCPUs (AMD EPYC).", "r²SCAN+rVV10 single point, 2 runs (8 atoms): 9 s (45 k-points, spin-polarised) and 13 s (168 k-points) on 4 vCPUs (AMD EPYC).", "r²SCAN+rVV10 relaxation (8 atoms, 45 k-points, 4 steps): 4 s on 16 vCPUs (AMD EPYC).", "r²SCAN+rVV10 single point with band energies (8 atoms, 45 k-points, bands at 64 k-points): 6 s on 16 vCPUs (AMD EPYC).", "r²SCAN+rVV10 single point with band energies (8 atoms, 45 k-points, bands at 10 k-points): 8 s on 4 vCPUs (AMD EPYC).", "Together these used 6.0 vCPU-minutes."]}}